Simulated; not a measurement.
{"reaction": "[Ru(H₂O)₆]³⁺ + C₂H₄NO₂⁻ ⇌ [Ru(C₂H₄NO₂)(H₂O)₄]²⁺ + 2 H₂O", "what": "Binding of C₂H₄NO₂⁻, to give Ru(III) with 1 × glycinate, at a net charge of +2", "ligand": {"name": "glycinate", "as_a_neutral_molecule": "C₂H₅NO₂", "SMILES_without_its_movable_protons,_and_with_its_donors_numbered": "[NH2:1]CC([O-:2])=[O:3]"}, "about": "An equilibrium in water at 25 °C and infinite dilution, of the sort that decides what wet etches, cleans and polishes dissolve and keep in solution. A complex here has one central atom, and is given in its lowest form found, with whatever number of bound waters that has. Ions and ligands are crossed to fill series, so many of these species would really precipitate, polymerise or react further, or form too slowly to be seen, and none of that is considered.", "series": ["Binding of C₂H₄NO₂⁻, to give M(III) with 1 × glycinate, at a net charge of +2", "Binding of L, with a charge of −1, to give Ru(III) with 1 × L, at a net charge of +2", "Binding of C₂H₄NO₂⁻, to give Ru(III) with n × glycinate, at a net charge of +3 − n"], "method": {"solvent": "There are two models of the water, both inside a continuum. The fuller one gives each solute 12 explicit outer waters, beyond any that are bound to its centre. The other has no outer waters. The continuum has no hydrogen bonds, and hydrates small or highly charged ions too weakly, so without outer waters a reaction that neutralises charge is often too favourable by many powers of ten.", "structures": "The learned potential OrbMol-v2, with a cheap continuum and corrections from DFT, searched the number of bound waters, the donors, the protons' places, the shape and the conformation. The lowest forms were then relaxed in B3LYP-D4 by PySCF, in C-PCM water with SMD's radii, with def2-SVP on H to F, def2-TZVP on heavier atoms (less the main groups' f functions), and diffuse functions on N, chalcogens and halogens. They were ranked by their free energy in ωB97M-V, the main method, less 8 kJ/mol for each bound water, which is our estimate of its gain from outer waters. The lowest was given outer waters, as were any close second and any likely form with one or two more bound waters, which may last only among outer ones. The lowest of those was then taken, by that method and the potential's vibrations, or by DFT's own where those were in doubt. It's used in every method. The model with no outer waters uses the form from which that cluster was begun, which needn't be its own lowest. Except under its clusters, a species is described below as it is with no outer waters.", "outer_waters": "The learned potential searched about 250 arrangements of the outer waters on that form, and B3LYP-D4 relaxed the whole of the likeliest cluster in which the solute keeps its protons and ligands. Its vibrations are from one-sided differences of DFT's forces, less the potential's estimate of their anharmonic error. A solute X has the chemical potential of X(H₂O)₁₂, less that of (H₂O)₁₂ at a twelfth of the liquid's concentration. One minimum so stands for the liquid's many arrangements. Bound waters may come off as it relaxes, which leaves more than 12 outer ones, and those further ones are subtracted at water's own chemical potential. The solute's conformation isn't searched again among the waters, so it may keep an inner hydrogen bond that they would really open. A free ligand, or an ion with only water's ligands, usually has the mean of two or three independent searches. Any CCSD(T) value with outer waters is ωB97M-V's, plus what CCSD(T) changes in the reaction without them, in which each proton is for this counted as H₃O⁺ less H₂O. There is none if a species has another form among the waters.", "free_energies": "All methods share the terms for nuclear motion: a rigid rotor with B3LYP-D4's unscaled harmonic vibrations, from differences of its forces, with Grimme's free-rotor entropy for modes under about 100 cm⁻¹. Small imaginary wavenumbers, which waters' nearly free turns often give, count as real. The terms include the spin's multiplicity and the symmetry number, which for a complex and its clusters is that of its donors on the nearest ideal polyhedron, halved if it's chiral and its ligand isn't. A linear complex has the whole molecule's, if that is larger. Other forms, conformers and orbital degeneracy aren't counted. Solutes are at 1 mol/L, and water is the pure liquid.", "energies": "Final energies are single points by PySCF, in the def2-TZVPD basis with density fitting, in SMD's continuum of water at 25 °C, with SMD18's radii for Br and I and at least 2 Å for each metal. Elements past Kr have def2's scalar-relativistic core potentials, and there is no other relativity, no spin–orbit coupling and no counterpoise correction. The second continuum is C-PCM, with 1.2 times the van der Waals radii (1.32 Å for H, and at least 2.4 Å for metals) and no surface tensions. The values in a vacuum are on the same structures. There most ions with two or more negative charges don't bind their last electrons, which only the basis holds in. Open shells are unrestricted. Several fillings of the centre's open shell were tried where its levels lie close.", "water": "With outer waters, a water molecule's chemical potential is the step from (H₂O)₁₂ to (H₂O)₁₃, by the means of about 16 searches of each. Without them, it's that of one molecule in the continuum, at 55.34 mol/L.", "properties": "Charges, spins and Wiberg's bond orders are of ωB97M-V's orbitals in SMD, in intrinsic atomic orbitals that are built on the free atoms' Hartree–Fock orbitals. The frontier levels are that calculation's too, where the lowest empty one is often a diffuse state, and the dipole is about the centre of mass.", "tests": "Of 464 species that were searched again with twice the starts, 13 came out over 14 kJ/mol lower with outer waters, which is 2.5 powers of ten in a constant, and 13 as much higher. The largest fall was 25 kJ/mol. Of 925 searches of outer waters on ions that had several, 1 ended over 25 kJ/mol above their middle one, or the lower of two. Such a stray is left out, but wouldn't be noticed in a complex with a ligand, which nearly always has only one. In 189 reactions with no outer waters, ωB97M-V/def2-QZVPPD was 2.9 kJ/mol from the main method on average (4.2% of their free energies' mean size). In 189 reactions with no outer waters, ωB97M-V by Psi4 was 0.9 kJ/mol from the main method on average (1.3% of their free energies' mean size).", "runs": "The runs below include those on rival forms, whose warnings needn't apply to the forms that are used."}, "results": [{"model": "with 12 outer waters", "equation": "[Ru(H₂O)₆]³⁺ + C₂H₄NO₂⁻ ⇌ [Ru(C₂H₄NO₂)(H₂O)₄]²⁺ + 2 H₂O", "known_error": "Against 553 binding constants that were measured, or follow from measured constants, ωB97M-V's values with 12 outer waters were 2.5 powers of ten off on average (50% of their mean size), with a mean error of +1.8. The other methods' average misses were: PBE0-D3(BJ) 3.3, r²SCAN-D4 2.9, CCSD(T) 2.5 (on 131). Between like-charged cases that differ only in the ion or the ligand, the 2741 changes were off by 67% of their measured mean size, and 92% of the 1754 of a power of ten or more had the right sign. Within one oxidation state, the 2708 changes were off by 67% of their measured mean size, and 92% of the 1736 of a power of ten or more had the right sign. The check of ωB97M-V, whose marks were 2 powers of ten, 50% and 85%, was missed. For the 172 with a ligand that we class, like this one, as binding by two donors, the mean error was +2.3, with a standard deviation of 1.8. For the 51 with this case's charges, the mean error was +0.3, with a standard deviation of 2.1. For the 20 with this ligand, the mean error was +0.5, with a standard deviation of 1.9. Too few have this ion to give an error for those.", "scatter": "Independent searches of one solute's outer waters scatter by about 6 kJ/mol, which here is a standard deviation of about 1.3 in the value.", "log₁₀ K of binding": {"ωB97M-V": 12.9, "PBE0-D3(BJ)": 14.0, "r²SCAN-D4": 12.7}, "agreement": "The 3 methods agree in sign, and span 1.3, or 10% of ωB97M-V's value. They share the structures and the model of the water, whose errors aren't in that spread."}, {"model": "with no outer waters", "equation": "[Ru(H₂O)₆]³⁺ + C₂H₄NO₂⁻ ⇌ [Ru(C₂H₄NO₂)(H₂O)₄]²⁺ + 2 H₂O", "known_error": "Against 553 binding constants that were measured, or follow from measured constants, ωB97M-V's values with no outer waters were 9.3 powers of ten off on average (185% of their mean size), with a mean error of +9.3. The other methods' average misses were: PBE0-D3(BJ) 10.0, r²SCAN-D4 10.1, LC-ωPBE-D3(BJ) 10.4, CCSD(T) 9.1 (on 188). Between like-charged cases that differ only in the ion or the ligand, the 2741 changes were off by 121% of their measured mean size, and 93% of the 1754 of a power of ten or more had the right sign. Within one oxidation state, the 2708 changes were off by 120% of their measured mean size, and 93% of the 1736 of a power of ten or more had the right sign. The check of ωB97M-V, whose marks were 2 powers of ten, 50% and 85%, was missed. For the 172 with a ligand that we class, like this one, as binding by two donors, the mean error was +9.8, with a standard deviation of 4.6. For the 51 with this case's charges, the mean error was +10.5, with a standard deviation of 5.4. For the 20 with this ligand, the mean error was +7.0, with a standard deviation of 3.0. Too few have this ion to give an error for those.", "log₁₀ K of binding": {"ωB97M-V": 28.3, "PBE0-D3(BJ)": 30.2, "r²SCAN-D4": 30.2, "LC-ωPBE-D3(BJ)": 29.8}, "agreement": "The 4 methods agree in sign, and span 1.9, or 7% of ωB97M-V's value. They share the structures and the model of the water, whose errors aren't in that spread.", "in_another_continuum": {"ωB97M-V in C-PCM": 39.0}}], "free_energy's_parts_kJ_per_mol": {"ωB97M-V energy in a vacuum": -1347.6, "ωB97M-V SMD solvation": 1203.9, "B3LYP-D4 nuclear motion, with spin and symmetry": -18.0, "total with no outer waters": -161.7, "ωB97M-V change to the model with outer waters": 87.8, "total with 12 outer waters": -73.9}, "species": [{"species": "[Ru(H₂O)₆]³⁺", "spin": "doublet", "spins_tried": ["doublet"], "ωB97M-V_⟨S²⟩": 0.752, "coordination_number": 6, "shape": "octahedral", "bonds_to_the_centre": [{"donor": "H₂O", "B3LYP-D4_lengths_Å": [2.025, 2.026, 2.033, 2.034, 2.084, 2.084], "ωB97M-V_bond_orders": [0.41, 0.41, 0.41, 0.41, 0.35, 0.35]}], "ωB97M-V_charges_e": {"Ru": 1.47, "H₂O, on average": 0.26}, "ωB97M-V_spin_on_the_centre": 0.92, "most_positive_proton": {"on": "O", "ωB97M-V_charge_e": 0.459, "B3LYP-D4_bond_length_Å": 0.975}, "ωB97M-V_levels_eV": {"highest filled": -10.667, "lowest empty": -1.834}, "ωB97M-V_dipole_D": 0.03, "ωB97M-V_SMD_solvation_energy_kJ_per_mol": -1990.6, "B3LYP-D4_zero_point_energy_kJ_per_mol": 409.2, "symmetry_number": 24, "searched": {"relaxations by the learned potential": 396, "constitutions ranked by DFT": 6, "forms that DFT began to relax": 10}, "its_clusters_with_outer_waters": [{"hydrogen_bonds_given_to_the_outer_waters": 12, "hydrogen_bonds_taken_from_them": 2, "ωB97M-V_charge_on_them_e": 0.99, "B3LYP-D4_bonds_to_the_centre_Å": {"H₂O": [2.018, 2.02, 2.039, 2.05, 2.105, 2.11]}, "ωB97M-V_chemical_potential_less_that_with_no_outer_waters_kJ_per_mol": -108.7}, {"hydrogen_bonds_given_to_the_outer_waters": 12, "hydrogen_bonds_taken_from_them": 2, "ωB97M-V_charge_on_them_e": 0.98, "B3LYP-D4_bonds_to_the_centre_Å": {"H₂O": [2.026, 2.027, 2.041, 2.057, 2.096, 2.103]}, "ωB97M-V_chemical_potential_less_that_with_no_outer_waters_kJ_per_mol": -104.3}, {"hydrogen_bonds_given_to_the_outer_waters": 12, "hydrogen_bonds_taken_from_them": 2, "ωB97M-V_charge_on_them_e": 1.02, "B3LYP-D4_bonds_to_the_centre_Å": {"H₂O": [2.021, 2.027, 2.031, 2.058, 2.094, 2.121]}, "ωB97M-V_chemical_potential_less_that_with_no_outer_waters_kJ_per_mol": -104.6}]}, {"species": "C₂H₄NO₂⁻", "spin": "singlet", "most_positive_proton": {"on": "N", "ωB97M-V_charge_e": 0.298, "B3LYP-D4_bond_length_Å": 1.021}, "ωB97M-V_most_negative_donor's_charge_e": -0.8, "ωB97M-V_levels_eV": {"highest filled": -9.152, "lowest empty": 1.204}, "ωB97M-V_dipole_D": 8.14, "ωB97M-V_SMD_solvation_energy_kJ_per_mol": -314.9, "B3LYP-D4_zero_point_energy_kJ_per_mol": 174.2, "symmetry_number": 1, "searched": {"relaxations by the learned potential": 132, "constitutions ranked by DFT": 1, "forms that DFT began to relax": 1}, "its_clusters_with_outer_waters": [{"hydrogen_bonds_given_to_the_outer_waters": 0, "hydrogen_bonds_taken_from_them": 6, "ωB97M-V_charge_on_them_e": -0.44, "ωB97M-V_chemical_potential_less_that_with_no_outer_waters_kJ_per_mol": -21.5}, {"hydrogen_bonds_given_to_the_outer_waters": 0, "hydrogen_bonds_taken_from_them": 6, "ωB97M-V_charge_on_them_e": -0.46, "ωB97M-V_chemical_potential_less_that_with_no_outer_waters_kJ_per_mol": -17.7}, {"hydrogen_bonds_given_to_the_outer_waters": 0, "hydrogen_bonds_taken_from_them": 5, "ωB97M-V_charge_on_them_e": -0.42, "ωB97M-V_chemical_potential_less_that_with_no_outer_waters_kJ_per_mol": -10.9}]}, {"species": "[Ru(C₂H₄NO₂)(H₂O)₄]²⁺", "spin": "doublet", "spins_tried": ["doublet"], "ωB97M-V_⟨S²⟩": 0.752, "coordination_number": 6, "shape": "octahedral", "opposite_each_other": ["H₂O and H₂O", "H₂O and amine N of C₂H₄NO₂", "H₂O and carboxyl O of C₂H₄NO₂"], "bonds_to_the_centre": [{"donor": "carboxyl O of C₂H₄NO₂", "B3LYP-D4_lengths_Å": [1.966], "ωB97M-V_bond_orders": [0.56]}, {"donor": "amine N of C₂H₄NO₂", "B3LYP-D4_lengths_Å": [2.074], "ωB97M-V_bond_orders": [0.48]}, {"donor": "H₂O", "B3LYP-D4_lengths_Å": [2.046, 2.047, 2.082, 2.142], "ωB97M-V_bond_orders": [0.39, 0.38, 0.33, 0.27]}], "ωB97M-V_charges_e": {"Ru": 1.35, "C₂H₄NO₂": -0.25, "H₂O, on average": 0.23}, "ωB97M-V_spin_on_the_centre": 0.91, "most_positive_proton": {"on": "O", "ωB97M-V_charge_e": 0.455, "B3LYP-D4_bond_length_Å": 0.974}, "ωB97M-V_levels_eV": {"highest filled": -9.983, "lowest empty": -1.332}, "ωB97M-V_dipole_D": 19.9, "ωB97M-V_SMD_solvation_energy_kJ_per_mol": -1040.0, "B3LYP-D4_zero_point_energy_kJ_per_mol": 459.1, "symmetry_number": 1, "searched": {"relaxations by the learned potential": 704, "constitutions ranked by DFT": 66, "forms that DFT began to relax": 23}, "other_forms": [{"form": "[Ru(C₂H₅NO₂)(OH)(H₂O)₄]²⁺", "spin": "doublet", "shape": "octahedral", "donors": {"carboxyl O of C₂H₅NO₂": 1, "OH": 1, "H₂O": 4}, "the_ligands'_movable_protons_are_on": {"amine N": 1}, "free_energy_above_it_with_no_outer_waters_kJ_per_mol": {"ωB97M-V": 24.0, "PBE0-D3(BJ)": 25.6, "r²SCAN-D4": 15.2, "LC-ωPBE-D3(BJ)": 31.7}}], "B3LYP-D4_harmonic_wavenumbers_cm⁻¹": "40 69 84 119 139 166 169 173 183 194 217 232 240 270 324 380 394 407 420 432 481 495 501 516 543 596 601 727 756 764 785 806 875 921 960 1050 1176 1186 1292 1330 1365 1414 1594 1597 1603 1615 1650 1708 3089 3154 3463 3522 3701 3704 3713 3721 3777 3777 3790 3792", "B3LYP-D4_atoms_Å": "Ru 0.000 0.000 0.000; N -0.414 2.010 0.303; C -1.598 2.128 1.194; C -1.852 0.839 1.959; O -1.240 -0.236 1.507; O -2.614 0.797 2.915; H 0.393 2.474 0.732; H -0.586 2.508 -0.576; H -2.492 2.316 0.581; H -1.484 2.962 1.899; O 0.314 -2.105 -0.241; O 1.336 0.252 -1.576; O -1.553 -0.146 -1.324; O 1.568 0.085 1.313; H 2.060 0.918 1.431; H -0.225 -2.643 0.364; H -1.810 0.630 -1.854; H 1.454 -0.498 -2.185; H 1.254 1.053 -2.121; H -1.533 -0.912 -1.925; H 2.226 -0.630 1.245; H 1.232 -2.393 -0.095", "its_clusters_with_outer_waters": [{"hydrogen_bonds_given_to_the_outer_waters": 9, "hydrogen_bonds_taken_from_them": 3, "ωB97M-V_charge_on_them_e": 0.61, "B3LYP-D4_bonds_to_the_centre_Å": {"carboxyl O of C₂H₄NO₂": [1.994], "amine N of C₂H₄NO₂": [2.077], "H₂O": [2.03, 2.067, 2.091, 2.167]}, "ωB97M-V_chemical_potential_less_that_with_no_outer_waters_kJ_per_mol": -52.8}], "the_first_cluster's_B3LYP-D4_atoms_Å": "Ru 0.000 0.000 0.000; N 0.312 1.932 0.694; C -0.969 2.433 1.240; C -1.840 1.289 1.734; O -1.538 0.096 1.265; O -2.782 1.471 2.495; H 1.019 1.926 1.435; H 0.673 2.576 -0.024; H -1.528 2.938 0.439; H -0.811 3.155 2.053; O -0.520 -1.989 -0.684; O 1.630 -0.019 -1.309; O -1.150 0.837 -1.499; O 1.188 -0.785 1.447; H 1.924 -0.197 1.804; H -0.665 -2.655 0.046; H -0.570 1.321 -2.156; H 1.865 -0.930 -1.627; H 1.464 0.584 -2.092; H -1.675 0.149 -2.001; H 1.543 -1.706 1.294; H 0.227 -2.363 -1.210; O 0.802 1.856 -2.952; H 1.197 2.629 -2.472; H 0.887 2.011 -3.923; O 1.869 3.594 -1.221; H 2.155 4.533 -1.298; H 2.639 3.080 -0.887; O -1.905 -2.067 2.979; H -1.820 -1.266 2.413; H -1.408 -1.860 3.785; O 3.630 1.690 -0.237; H 4.546 1.580 -0.586; H 3.088 0.989 -0.654; O 1.019 2.298 -5.645; H 0.246 1.993 -6.146; H 1.771 1.842 -6.056; O 6.223 1.482 -1.129; H 6.313 1.535 -2.094; H 6.640 0.638 -0.893; O -2.476 -1.236 -2.483; H -2.273 -1.514 -3.390; H -1.881 -1.767 -1.909; O 1.935 -2.638 -1.683; H 2.166 -3.025 -0.806; H 2.304 -3.218 -2.365; O 1.962 -3.291 0.976; H 1.075 -3.679 1.169; H 2.589 -3.720 1.578; O 2.975 0.937 2.270; H 3.716 0.617 2.806; H 3.367 1.247 1.411; O -0.698 -3.771 1.299; H -1.229 -4.571 1.173; H -1.150 -3.236 2.008; O 2.544 6.268 -1.464; H 2.890 6.658 -0.645; H 3.234 6.441 -2.124"}], "run_times": ["a search by a learned potential (OrbMol-v2, with a cheap continuum), with single points by B3LYP-D4 in C-PCM water in PySCF, 6 runs (3 to 25 atoms): 18 to 695 s each on 8 vCPUs (AMD EPYC, Intel Xeon).", "relaxation of the likeliest forms by B3LYP-D4 in C-PCM water, in PySCF, 2 runs (19 atoms): 747 to 863 s each on 8 vCPUs (AMD EPYC).", "a search by a learned potential (OrbMol-v2, with a cheap continuum), with single points and forces by B3LYP-D4 in C-PCM water in PySCF, 3 runs (19 to 25 atoms): 160 to 1,166 s each on 8 vCPUs (AMD EPYC, Intel Xeon).", "relaxation of the likeliest forms by B3LYP-D4 in C-PCM water, in PySCF, 2 runs (3 to 9 atoms): 17 to 30 s each on 4 vCPUs (AMD EPYC).", "vibrations by B3LYP-D4 in C-PCM water, in PySCF, 2 runs (3 to 9 atoms): 5 to 64 s each on 4 vCPUs (AMD EPYC, Intel Xeon).", "def2-TZVPD single points in PySCF, in four functionals in SMD water, and in ωB97M-V also in C-PCM and a vacuum, 14 runs (3 to 25 atoms): 11 to 1,374 s each on 4 vCPUs (AMD EPYC, Intel Xeon).", "vibrations by B3LYP-D4 in C-PCM water, in PySCF, 3 runs (19 to 25 atoms): 388 to 783 s each on 16 vCPUs (AMD EPYC).", "a search of outer waters by a learned potential (OrbMol-v2, with a cheap continuum), 7 runs (45 to 58 atoms): 724 to 1,452 s each on 32 vCPUs (AMD EPYC).", "relaxation with outer waters by B3LYP-D4 in C-PCM water, in PySCF, 6 runs (45 to 55 atoms): 525 to 1,447 s each on 16 vCPUs (AMD EPYC, Intel Xeon).", "vibrations with outer waters by B3LYP-D4 in C-PCM water, in PySCF, 16 runs (45 to 58 atoms): 1,414 to 2,471 s each on 32 vCPUs (AMD EPYC, Intel Xeon).", "def2-TZVPD single points in PySCF, in three functionals in SMD water, 6 runs (45 to 55 atoms): 602 to 2,246 s each on 16 vCPUs (AMD EPYC).", "relaxation of the likeliest forms by B3LYP-D4 in C-PCM water, in PySCF, 3 runs (25 atoms): 1,078 to 1,825 s each on 16 vCPUs (AMD EPYC).", "relaxation with outer waters by B3LYP-D4 in C-PCM water, in PySCF (58 atoms): 1,407 s on 32 vCPUs (AMD EPYC).", "def2-TZVPD single points in PySCF, in three functionals in SMD water (58 atoms): 1,259 s on 32 vCPUs (AMD EPYC)."]}